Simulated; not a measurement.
{"formula": "Ba2Ni2Al", "space_group": "C2/c", "property": "electric field gradients and quadrupole couplings", "method": {"name": "r²SCAN", "program": "our DFT code", "known_error": "In our tests on 74 crystals, 83 quadrupole couplings of various elements lay typically 10% from the measured ones, and within 25% four times in five, though small ones can be far off."}, "notes": ["The gradients are for atoms at rest. Vzz is the tensor's principal value of largest size. A coupling is the size of eQVzz/h, for the isotope's tabulated quadrupole moment Q (Stone, IAEA, INDC(NDS)-0833, 2021).", "The gradient at Ni is less sure than the known error says. In our repeats of gradients over 0.3 × 10²¹ V/m² that passed our other checks, our DFT code's and VASP's sizes differed by over a quarter at 17 of 48 sites of Ni and 12 of 44 of Ir, against 4% of all others."], "caution": "Some of these results are doubtful; see the notes after them.", "values": {"sites": {"Ba": {"Vzz_1e21_V_per_m2": -8.57, "asymmetry": 0.79, "isotope": "137Ba", "quadrupole_coupling_size_MHz": 48.9, "highest_NQR_line_MHz": 26.9}, "Ni": {"Vzz_1e21_V_per_m2": 1.8, "asymmetry": 0.31, "isotope": "61Ni", "quadrupole_coupling_size_MHz": 7.05, "highest_NQR_line_MHz": 3.58}, "Al": {"Vzz_1e21_V_per_m2": -2.04, "asymmetry": 0.32, "Vzz_axis": "at 13° to its shortest bond (to Ni)", "isotope": "27Al", "quadrupole_coupling_size_MHz": 7.25, "highest_NQR_line_MHz": 2.13}}}, "structure": {"cell": {"a": 10.865, "b": 6.182, "c": 8.024, "beta": 103.85}, "sites": [["Ba", "8f", 0.1554, 0.1177, 0.1579], ["Ni", "8f", 0.0958, 0.3963, 0.5076], ["Al", "4e", 0, 0.6, 0.25]], "relaxed_in": "r²SCAN", "starting_structure": "a guess, made by putting other elements into a structure that a learned potential had relaxed, and scaling its cell"}, "ground_state": {"method": "r²SCAN", "program": "our DFT code", "energy_above_hull_meV_per_atom": 229, "magnetic_order": "none"}, "notes_on_the_results": {"notes": ["By Löwdin's projections, Al's p orbital along the axis of Vzz holds 0.82 electrons, and the two across it 0.79 each on average. These counts move charge from anions to cations, so they compare only between sites with like neighbours, and to about 0.03 electron. In our tests an imbalance of under 0.2 electron followed the gradient poorly.", "At Ba and Ni, a coarser mesh of k-points may change the gradient by up to a quarter, or by 0.04 × 10²¹ V/m² where it is small."]}, "run_times": {"this_property": ["Our DFT code, r²SCAN single point with electric field gradients, 2 runs (10 atoms): 23 s (784 k-points) and 45 s (1,521 k-points) on 16 vCPUs (AMD EPYC).", "Our DFT code, r²SCAN single point (10 atoms, 384 k-points, spin-polarised): 93 s on 16 vCPUs (AMD EPYC).", "Together these used 43 vCPU-minutes."]}}